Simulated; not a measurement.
{"subject": "Diffusion of one Co adatom at a close-packed step of Ta(110)", "series": ["Adatoms at a close-packed step of Ta(110), in which the adatom changes", "Co adatoms at a close-packed step of metals' bcc (110) faces, in which the substrate's metal changes"], "substrate": "The cell has Ta₈₀ and one adatom, in 11.37 × 12.28 Å at 90°, and is 25.1 Å high. It was cut from the bcc crystal (a = 3.281 Å in PBEsol), with close-packed rows along x, and its lowest 40 atoms are held. The slab is the vicinal (5 4 1) face, whose straight steps have no kinks and lie only four or five rows apart. The clean slab was relaxed in each semilocal method, also from one random shake, which found nothing lower by over 0.02 eV. No other reconstruction was tried, whatever the real face does.", "method": {"PBEsol": "Plane-wave PAW in the DFT code, with a cutoff of 420 eV (the middle of a smooth one), 3 × 3 k-points centred on Γ, Gaussian smearing of 0.15 eV extrapolated to zero, and a dipole correction. Spin is collinear, with a free moment. Each site and saddle is converged to 0.03 eV/Å on DFT's own forces, and each saddle's DFT curvature along its path is negative or nearly zero, unless a doubt says otherwise. Forces had an SCF tolerance of 1e-6 eV an atom, which is looser than the default. Each energy had the default, and the program's search for lower electronic states. In a magnetic slab that search keeps the order of the slab's moments.", "r²SCAN+rVV10": "Converged in the same way at its own lattice constant (+0.4%), with a cutoff of 510 eV. Its points began at PBEsol's, and it had no search of its own for other sites or paths.", "RPBE": "Converged in the same way at its own lattice constant (+1.8%), with a cutoff of 420 eV. Its points began at PBEsol's, and it had no search of its own for other sites or paths.", "search": "The learned potential PET-OMat-S v1.0.0, corrected to this case's 33 PBEsol points, proposed the structures. From 26 unlike places it found 4 sites and traced 5 paths between sites, and 1 exchange with one surface atom, of which DFT followed the lowest if it came within about 0.6 eV of the hops. Every energy here is DFT's, but which sites a saddle joins, and the stability of each point in other directions, rest on that corrected potential.", "left_out": "The energies have no zero-point or thermal part, and no spin–orbit coupling. The cell is neutral, and the surface has no defects but those named."}, "known_errors": ["Against 5 measured barriers along steps, r²SCAN+rVV10's median error is 35% (0.27 eV), and against 10 measured Ehrlich–Schwoebel barriers it is 0.15 eV (120% of their mean size), with 0.68 eV the worst. PBEsol's are 39% and 136%, and RPBE's 30% and 98%. Always guessing the median measured value would err by 18% and 0.05 eV (44%), so both miss our marks. It was noticed afterwards that one measured descent probably counts from a trap at the step's brink. Counted so, r²SCAN+rVV10's median error falls to 0.10 eV (85%), which still misses. Real steps have kinks, at which descent can be easier. On flat faces, mostly of metals, r²SCAN+rVV10's barriers have a median error of 26% against 87 measurements, which misses our mark of 20%.", "Against 26 measured adsorption energies of metal atoms, nearly all on metals, r²SCAN+rVV10's median error is 26% (0.53 eV; always guessing the measured median gives 15%), and it binds too strongly in 21. That misses our mark of 10%.", "A harder search from other starts, begun on another potential, was made for 7 random cases of this sort (1 slower one had not ended, and may do worse). It changed none of 27 barriers by over 0.03 eV, and 1 more had a value in only one of the searches. Rearranged structures are only met by chance, and it met one over 0.1 eV below the usual search's lowest in none of those cases.", "In 4 random cases at steps, one more layer with a finer k-mesh and more vacuum changed barriers by a mean of 0.02 eV (4% of their mean size) and at most 0.05 eV, and adsorption energies by a mean of 0.01 eV (1% or less of their mean size) and at most 0.01 eV. It changed one case's Ehrlich–Schwoebel barriers by more, from +0.09 to -0.06 eV by a hop, and from -0.07 to -0.16 by exchange. Wider terraces weren't tried. "], "meanings": "An adsorption energy is from the clean slab and the free atom, and is negative where the atom binds. The terrace's hop runs along the step, between the first and second rows behind the edge's own. A barrier for descending counts from the lowest site at the brink, or from the terrace's if the brink has none. An Ehrlich–Schwoebel barrier is the descent's saddle less that of the terrace's hop. In an exchange the adatom takes the place of an atom of the edge, and pushes it out to the step's foot. Exchange on the terrace and along the foot isn't covered, though on some (100) faces it is the terrace's easier move.", "doubts": ["Some of these results are doubtful; see the notes after them."], "energies_eV": {"barrier for hopping on the terrace": {"PBEsol": 0.569, "r²SCAN+rVV10": 0.478, "RPBE": 0.501}, "barrier for hopping along the step's foot": {"PBEsol": 0.54, "r²SCAN+rVV10": 0.456, "RPBE": 0.477}, "barrier for descending by a hop": {"PBEsol": 1.474, "r²SCAN+rVV10": 1.223, "RPBE": 1.221}, "Ehrlich–Schwoebel barrier, by a hop": {"r²SCAN+rVV10": 0.823, "RPBE": 0.733}, "barrier for descending by exchange": {"PBEsol": 0.596, "r²SCAN+rVV10": 0.683, "RPBE": 0.712}, "Ehrlich–Schwoebel barrier, by exchange": {"r²SCAN+rVV10": 0.283, "RPBE": 0.225}, "energy at the step's foot, from the terrace": {"r²SCAN+rVV10": -0.546, "RPBE": -0.497}, "adsorption energy at the step's foot": {"PBEsol": -6.113, "r²SCAN+rVV10": -5.106, "RPBE": -4.753}}, "agreement_between_methods": ["The barrier for hopping along the step's foot spans 0.084 eV among these 3 methods, or 17% of their mean size.", "The adsorption energy at the step's foot spans 1.360 eV among these 3 methods, or 26% of their mean size.", "Of descent by a hop and descent by exchange, descent by exchange is lower in PBEsol, r²SCAN+rVV10 and RPBE.", "They agree on the sign of each energy that more than one of them gives."], "rates_per_second": {"about": "At 25, 100, 250 and 400 °C, for crossing one copy of that saddle from the site that its barrier counts from, by transition-state theory with no tunnelling or recrossing. Every method takes PBEsol's prefactors, which treat the adatom alone, on a held slab, as a quantum harmonic oscillator. The prefactors haven't been checked against measurements, and an error of 0.1 eV in a barrier changes a rate 49-fold at 25 °C and 5.6-fold at 400 °C.", "hopping on the terrace": {"prefactor": "2.2e12, 2.2e12, 2.1e12, 2.1e12 (from vibrations of 1.9, 5.0 and 7.4 THz at the site, and 4.7 and 6.8 THz across the saddle)", "PBEsol": "5.2e2, 4.5e4, 7.1e6, 1.2e8", "r²SCAN+rVV10": "1.8e4, 7.6e5, 5.3e7, 5.7e8", "RPBE": "7.4e3, 3.7e5, 3.2e7, 3.8e8", "fastest_over_slowest": "35, 17, 7.5, 4.8"}, "hopping along the step's foot": {"prefactor": "2.7e12, 2.7e12, 2.7e12, 2.7e12 (from vibrations of 2.9, 3.4 and 7.0 THz at the site, and 3.4 and 7.3 THz across the saddle)", "PBEsol": "2.0e3, 1.4e5, 1.7e7, 2.4e8", "r²SCAN+rVV10": "5.3e4, 1.9e6, 1.1e8, 1.0e9", "RPBE": "2.3e4, 9.8e5, 6.9e7, 7.3e8", "fastest_over_slowest": "26, 14, 6.4, 4.3"}, "descending by a hop": {"prefactor": "2.8e12, 2.7e12, 2.7e12, 2.7e12 (from vibrations of 1.9, 5.0 and 7.5 THz at the site, and 4.3 and 6.1 THz across the saddle)", "PBEsol": "3.4e-13, 3.4e-8, 1.7e-2, 2.5e1", "r²SCAN+rVV10": "5.9e-9, 8.3e-5, 4.5e0, 1.9e3", "RPBE": "6.3e-9, 8.8e-5, 4.7e0, 1.9e3", "fastest_over_slowest": "1.9e4, 2.6e3, 2.7e2, 78"}, "descending by exchange": {"prefactor": "2.2e12, 2.2e12, 2.1e12, 2.1e12 (assumed to be that for hopping on the terrace, so these rates may be tenfold off or more)", "PBEsol": "1.8e2, 1.9e4, 3.9e6, 7.4e7", "r²SCAN+rVV10": "6.2e0, 1.3e3, 5.7e5, 1.7e7", "RPBE": "2.0e0, 5.2e2, 3.0e5, 1.0e7", "fastest_over_slowest": "91, 37, 13, 7.4"}}, "sites_and_saddles_in_PBEsol": {"terrace site": {"nearest_neighbours_A": "2 Ta at 2.35, 1 Ta at 2.71, 1 Ta at 2.79", "distance_beyond_the_edge's_row_A": -3.91, "height_over_the_edge's_row_A": 1.72, "most_displaced_atom_of_the_slab": "Ta, by 0.13 Å", "adatom's_Bader_charge_e": -0.66, "adatom's_Hirshfeld_moment_muB": 0.0, "change_in_the_work_function_eV": -0.12, "atoms_around_the_adatom_A": "Co 0.00 0.00 0.00; Ta 1.02 1.01 -1.86; Ta -0.93 -1.68 -1.36; Ta -1.80 0.98 -1.77; Ta 1.87 -1.60 -1.31; Ta 0.05 -0.73 -3.81"}, "saddle on the terrace": {"energy_over_the_terrace_site_eV": 0.569, "nearest_neighbours_A": "1 Ta at 2.30, 1 Ta at 2.31", "distance_beyond_the_edge's_row_A": -3.87, "height_over_the_edge's_row_A": 1.8, "most_displaced_atom_of_the_slab": "Ta, by 0.21 Å", "adatom's_Bader_charge_e": -0.58, "adatom's_Hirshfeld_moment_muB": 0.61, "cell's_moment_muB": 0.61, "change_in_the_work_function_eV": -0.13, "adatom's_rough_share_of_the_motion_along_the_path": 0.92, "atoms_around_the_adatom_A": "Co 0.00 0.00 0.00; Ta 0.50 -1.69 -1.48; Ta -0.50 1.08 -1.98; Ta -2.30 -1.54 -1.36; Ta 2.29 0.97 -1.83; Ta 3.32 -1.64 -1.43; Ta -3.34 1.05 -1.93; Ta -1.43 -0.70 -3.88; Ta 1.43 -0.69 -3.89"}, "site at the brink": {"energy_over_the_terrace_site_eV": 0.003, "nearest_neighbours_A": "1 Ta at 2.31, 1 Ta at 2.36, 1 Ta at 2.66", "distance_beyond_the_edge's_row_A": -1.14, "height_over_the_edge's_row_A": 1.66, "most_displaced_atom_of_the_slab": "Ta, by 0.14 Å", "adatom's_Bader_charge_e": -0.66, "adatom's_Hirshfeld_moment_muB": 0.0, "change_in_the_work_function_eV": -0.06, "atoms_around_the_adatom_A": "Co 0.00 0.00 0.00; Ta -0.93 -1.57 -1.42; Ta 0.89 1.15 -1.86; Ta 1.88 -1.35 -1.32; Ta -1.93 1.05 -1.76; Ta -0.04 -0.66 -3.81"}, "saddle of the descent by a hop": {"energy_over_the_terrace_site_eV": 1.477, "nearest_neighbours_A": "2 Ta at 2.32", "distance_beyond_the_edge's_row_A": 0.85, "height_over_the_edge's_row_A": 1.58, "most_displaced_atom_of_the_slab": "Ta, by 0.06 Å", "adatom's_Bader_charge_e": -0.43, "adatom's_Hirshfeld_moment_muB": 1.21, "cell's_moment_muB": 1.24, "change_in_the_work_function_eV": -0.05, "adatom's_rough_share_of_the_motion_along_the_path": 0.91, "atoms_around_the_adatom_A": "Co 0.00 0.00 0.00; Ta -1.48 0.53 -1.71; Ta 1.45 0.55 -1.72; Ta 0.35 -1.36 -3.44; Ta 0.36 3.09 -2.08; Ta -0.51 1.32 -4.06"}, "saddle of the descent by exchange": {"energy_over_the_terrace_site_eV": 0.599, "nearest_neighbours_A": "1 Ta at 2.20, 1 Ta at 2.35, 1 Ta at 2.53", "distance_beyond_the_edge's_row_A": -0.88, "height_over_the_edge's_row_A": 0.58, "most_displaced_atom_of_the_slab": "Ta, by 1.25 Å, with its neighbours 1 Co at 2.20, 1 Ta at 2.58, 1 Ta at 2.68, 1 Ta at 2.86 Å", "adatom's_Bader_charge_e": -0.88, "adatom's_Hirshfeld_moment_muB": 0.0, "change_in_the_work_function_eV": 0.05, "adatom's_rough_share_of_the_motion_along_the_path": 0.7, "atoms_around_the_adatom_A": "Co 0.00 0.00 0.00; Ta 0.06 -2.18 -0.25; Ta -1.29 1.77 -0.86; Ta 1.72 1.68 -0.77; Ta 0.67 -0.21 -2.57; Ta 2.66 -0.99 -0.39; Ta -2.86 -0.83 -0.44; Ta -2.15 -0.14 -2.81; Ta -1.30 -2.89 -2.32; Ta 1.68 -2.91 -2.26; Ta -0.24 2.49 -3.26"}, "site at the step's foot": {"nearest_neighbours_A": "1 Ta at 2.31, 1 Ta at 2.55, 1 Ta at 2.60, 1 Ta at 2.61", "distance_beyond_the_edge's_row_A": 2.42, "height_over_the_edge's_row_A": -0.4, "most_displaced_atom_of_the_slab": "Ta, by 0.13 Å", "adatom's_Bader_charge_e": -0.73, "adatom's_Hirshfeld_moment_muB": 0.0, "change_in_the_work_function_eV": 0.04, "atoms_around_the_adatom_A": "Co 0.00 0.00 0.00; Ta 1.07 0.62 -1.95; Ta -0.72 2.44 0.01; Ta -0.79 -2.07 -1.37; Ta -1.82 0.58 -1.79; Ta 2.05 2.33 -0.07; Ta 2.03 -2.02 -1.36; Ta 0.12 3.25 -2.43; Ta 0.11 -1.15 -3.90"}, "saddle along the step's foot": {"energy_over_the_terrace_site_eV": -0.118, "nearest_neighbours_A": "1 Ta at 2.24, 1 Ta at 2.51, 1 Ta at 2.56", "distance_beyond_the_edge's_row_A": 2.47, "height_over_the_edge's_row_A": -0.34, "most_displaced_atom_of_the_slab": "Ta, by 0.21 Å", "adatom's_Bader_charge_e": -0.68, "adatom's_Hirshfeld_moment_muB": 0.0, "change_in_the_work_function_eV": 0.05, "adatom's_rough_share_of_the_motion_along_the_path": 0.91, "atoms_around_the_adatom_A": "Co 0.00 0.00 0.00; Ta -0.38 0.69 -2.10; Ta 0.68 2.41 -0.09; Ta 0.66 -2.01 -1.45; Ta 2.46 0.60 -1.84; Ta -2.14 -2.00 -1.42; Ta -2.12 2.51 -0.10; Ta -3.22 0.63 -1.90"}}, "clean_surface": {"work_function_eV": {"PBEsol": 4.48, "r²SCAN+rVV10": 4.53, "RPBE": 4.24}, "largest_Hirshfeld_moment_of_an_atom_muB": {"PBEsol": 0.0, "r²SCAN+rVV10": 0.38, "RPBE": 0.0}}, "free_atom": {"moment_muB": {"PBEsol": 3.0, "r²SCAN+rVV10": 3.0, "RPBE": 3.0}}, "notes_on_the_results": {"doubts": ["The methods give the adatom unlike spins at its lowest site, with 0.0 μB in PBEsol, 1.6 μB in r²SCAN+rVV10 and 0.0 μB in RPBE.", "The clean slab is magnetic in r²SCAN+rVV10 (up to 0.38 μB on an atom), but not in PBEsol and RPBE. That magnetism may be an error of the functional, which its values then carry."]}, "run_times": ["r²SCAN+rVV10 relaxation of a bulk metal in the DFT code (1 atoms): 12 s on 8 vCPUs (AMD EPYC).", "r²SCAN+rVV10 relaxation of a clean slab (80 atoms): 391 s on one H100.", "PBEsol relaxation of a bulk metal in the DFT code (1 atoms): 8 s on 8 vCPUs (AMD EPYC).", "PBEsol relaxation of a clean slab, 2 runs (80 atoms): 20 to 40 s each on one H100.", "search for sites and paths on the learned potential PET-OMat-S v1.0.0 (81 atoms): 203 s on 8 vCPUs (Intel Xeon).", "PBEsol single points that steer the search in the DFT code, 6 runs (81 atoms): 27 to 34 s each on one H100.", "search for sites and paths on the learned potential PET-OMat-S v1.0.0, corrected to the DFT points so far, 4 runs (81 atoms): 132 to 179 s each on 8 vCPUs (AMD EPYC, Intel Xeon).", "PBEsol points that settle a minimum, and its search for lower states, in the DFT code, 3 runs (81 atoms): 58 to 80 s each on one H100.", "PBEsol points that settle a saddle, and its search for lower states, in the DFT code, 4 runs (81 atoms): 66 to 121 s each on one H100.", "PBEsol single point of a clean slab, with the search for lower states, in the DFT code (80 atoms): 34 s on one H100.", "PBEsol states of a free atom in the DFT code (1 atoms): 26 s on 8 vCPUs (AMD EPYC).", "PBEsol single points for the adatom's vibrations in the DFT code, 6 runs (81 atoms): 32 to 70 s each on one H100.", "r²SCAN+rVV10 single point of a clean slab, with the search for lower states, in the DFT code (80 atoms): 223 s on one H100.", "r²SCAN+rVV10 states of a free atom in the DFT code (1 atoms): 152 s on 8 vCPUs (AMD EPYC).", "r²SCAN+rVV10 points that settle a minimum, and its search for lower states, in the DFT code, 3 runs (81 atoms): 245 to 250 s each on one H100.", "r²SCAN+rVV10 points that settle a saddle, and its search for lower states, in the DFT code, 4 runs (81 atoms): 231 to 836 s each on one H100.", "RPBE relaxation of a bulk metal in the DFT code (1 atoms): 9 s on 8 vCPUs (AMD EPYC).", "RPBE relaxation of a clean slab, 2 runs (80 atoms): 24 to 44 s each on one H100.", "RPBE single point of a clean slab, with the search for lower states, in the DFT code (80 atoms): 39 s on one H100.", "RPBE states of a free atom in the DFT code (1 atoms): 30 s on 8 vCPUs (AMD EPYC).", "RPBE points that settle a minimum, and its search for lower states, in the DFT code, 3 runs (81 atoms): 71 to 84 s each on one H100.", "RPBE points that settle a saddle, and its search for lower states, in the DFT code, 4 runs (81 atoms): 74 to 279 s each on one H100."]}